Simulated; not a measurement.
{"formula": "AgInS2", "space_group": "I-42d", "property": "relaxed structure and ground state", "method": {"name": "r²SCANh", "program": "dft", "in_general": "The crystal is relaxed with density functional theory in a plane-wave PAW code, using r²SCANh, a hybrid of r²SCAN with a tenth of exact exchange, with spin. DFT starts from a learned potential's guess (PET-MAD or PET-OMat) where that lies near the starting structure, and from the starting structure too where the guess goes far. A few collinear magnetic orders are tried wherever a moment survives, and the relaxation keeps the starting symmetry unless such an order lowers it. All this is at 0 K, for perfectly ordered crystals, without zero-point energy, spin–orbit coupling, a Hubbard U or long-range dispersion forces. Here r²SCAN relaxes each crystal first and searches its magnetic orders. r²SCANh then relaxes it again on a coarser k-mesh, and its energy is corrected to the usual mesh by the change that r²SCAN shows between the two. That leaves an error of about 2 meV per atom in an insulator, and up to 20 in a metal. Where both functionals give a crystal no moments and a gap of over 0.15 eV, and r²SCAN shows that the coarser mesh displaces its structure, that is corrected in the same way."}, "values": {"volume_Å3_per_atom": 24.57, "density_g_per_cm3": 4.85, "formation_energy_eV_per_atom": -0.614, "band_gap_eV": 1.47, "least_direct_gap_eV": 1.47, "magnetic_order": "none"}, "structure": {"cell": {"a": 5.897, "c": 11.304}, "sites": [["Ag", "4a", 0, 0, 0], ["In", "4b", 0, 0, 0.5], ["S", "8d", 0.2638, 0.25, 0.125]], "relaxed_in": "r²SCANh", "starting_structure": "a measured one from the Crystallography Open Database", "before_relaxation": {"space_group": "I-42d", "cell": {"a": 5.876, "c": 11.198}, "sites": [["Ag", "4a", 0, 0, 0], ["In", "4b", 0, 0, 0.5], ["S", "8d", 0.2639, 0.25, 0.125]]}}, "measured": ["Measured at an unlisted temperature: a = 5.876 Å and c = 11.198 Å (Vaipolin et al., Crystal Research and Technology, 1988; COD 1509402). The relaxed volume is 1.7% larger. In the measured cell, the relaxed fractional coordinates put every atom within 0.01 Å of its measured place."], "notes_on_the_results": {"notes": ["Relaxed AgInS₂: space group I-42d, 8 atoms in the primitive cell, 24.57 Å³ per atom, 4.85 g/cm³", "Neighbours: Ag has 4 S at 2.57 Å [AgS₄ tetrahedron]. In has 4 S at 2.47 Å [InS₄ tetrahedron]. S has 2 In at 2.47 Å and 2 Ag at 2.57 Å.", "Formation energy: −0.614 eV per atom, from fcc Ag (space group Fm-3m), tetragonal In (space group I4/mmm) and orthorhombic S₈ (space group Fddd).", "Magnetism: no moments. No lower state with moments came from a search in r²SCAN, or from a start with high spins in r²SCANh.", "r²SCAN had relaxed the crystal to 24.62 Å³ per atom.", "Band gap (r²SCANh): 1.47 eV, direct, at Γ. On this structure r²SCAN's gap is 0.86 eV, and direct."]}, "run_times": {"this_calculation": ["r²SCAN single point, 5 runs (8 atoms): from 5 s (200 k-points) to 18 s (256 k-points) on 4 vCPUs, summing to 59 s.", "r²SCAN relaxation (8 atoms, 5×5×5 k-mesh, 5 steps): 7 s on 4 vCPUs (AMD EPYC).", "r²SCANh single point, 3 runs (8 atoms, 75 k-points): from 24 s to 79 s (spin-polarised) on 16 vCPUs (Intel Xeon), summing to 2.9 min.", "r²SCANh single point, 2 runs (8 atoms, 75 k-points): 1.9 min and 3.8 min (spin-polarised) on 16 vCPUs (Intel Xeon).", "PBEsol+U single point (8 atoms, 16 k-points, spin-polarised): 11 s on 4 vCPUs (Intel Xeon).", "r²SCANh relaxation (8 atoms, 75 k-points, 4 steps): 46 s on 16 vCPUs (AMD EPYC).", "r²SCAN single point with band energies, 2 runs (8 atoms, 147 k-points): 14 s (bands at 3 k-points) and 22 s (bands at 70 k-points) on 4 vCPUs (Intel Xeon).", "Together these used 2.6 vCPU-hours."]}}